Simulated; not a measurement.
{"formula": "K6P6O18·3H2O", "space_group": "P2_1/m", "property": "orbital make-up of the electronic states", "method": {"name": "r²SCAN, with Löwdin's projections of the states", "program": "our DFT code", "known_error": "In our tests on 61 crystals, our DFT code and VASP agreed within 0.05 eV on a centre and 1 point on a share nine times in ten, but another choice of orbitals often changes a share by 10 to 60% of itself, and typically moves a centre by 0.1 eV, or by 0.3 for an early metal's d and 0.7 for a metal's p."}, "notes": ["Our DFT code projects the states on free atoms' orbitals, made orthogonal by Löwdin's method, and our own script averages over energy, so counts and shares are approximate.", "A shell's centre is the mean energy of the middle 80% of its filled states, over all its element's atoms, and its marks are the means around their 10% and 90% points. Its count includes its share of the bonds, so a formally empty shell has one too.", "What a shell has below the lowest energy that is counted, as in the 2s bands of N, O and F, is left out, so its count can be short.", "Energies are from the valence-band top, and states are counted down to −12 eV, or −17 for K 3p. A shell may have gaps between its marks, so its centre is a mean and needn't be a level. Weight in a distant band can pull a mark far out, and the centre too.", "The shares of the highest filled and the lowest empty state are means over any states that are degenerate with them. Those within 0.3 eV can differ, since a flatter band nearby can outweigh that state.", "The remaining notes are on the crystal's structure and ground state.", "The gap in r²SCAN is typically 20 to 30% too narrow, by our tests."], "caution": "Some of these results are doubtful; see the notes after them.", "structure": {"cell": {"a": 6.79, "b": 17.416, "c": 9.181, "beta": 107.42}, "sites": [["K", "2e", 0.1396, 0.25, 0.343], ["K", "2e", 0.7696, 0.25, 0.9411], ["K", "4f", 0.1273, 0.0848, 0.6627], ["K", "4f", 0.2674, 0.5469, 0.0958], ["H", "2e", -0.0001, 0.25, 0.6773], ["H", "2e", 0.2384, 0.25, 0.7223], ["H", "4f", 0.046, 0.0742, 0.2559], ["H", "4f", 0.2506, 0.0627, 0.3819], ["P", "4f", 0.3002, 0.1647, 0.0126], ["P", "4f", 0.3343, 0.614, 0.7586], ["P", "4f", 0.3875, 0.6634, 0.4615], ["O", "2e", 0.115, 0.25, 0.6352], ["O", "2e", 0.2024, 0.25, 0.0175], ["O", "2e", 0.5869, 0.25, 0.4729], ["O", "4f", 0.1314, 0.0343, 0.3185], ["O", "4f", 0.1285, 0.1094, 0.9942], ["O", "4f", 0.1689, 0.6526, 0.8083], ["O", "4f", 0.2351, 0.6604, 0.3072], ["O", "4f", 0.2768, 0.6244, 0.5761], ["O", "4f", 0.3768, 0.5318, 0.7998], ["O", "4f", 0.4011, 0.1315, 0.5106], ["O", "4f", 0.4234, 0.1629, 0.9032], ["O", "4f", 0.4531, 0.1624, 0.1863]], "relaxed_in": "r²SCAN", "starting_structure": "a calculated one from the Materials Project"}, "values": {"filled_shells": {"K 3p": {"electrons_per_atom": 6.0, "centre_eV": -10.69, "lower_mark_eV": -11.1, "upper_mark_eV": -10.5}, "H 1s": {"electrons_per_atom": 0.4, "centre_eV": -6.38, "lower_mark_eV": -7.1, "upper_mark_eV": -3.6}, "P 3p": {"electrons_per_atom": 1.2, "centre_eV": -5.38, "lower_mark_eV": -9.9, "upper_mark_eV": -1.7}, "O 2p": {"electrons_per_atom": 5.0, "centre_eV": -2.7, "lower_mark_eV": -7.0, "upper_mark_eV": -0.5}}, "shares_within_0.3_eV_of_the_valence_band_top_percent": {"O 2p": 98, "P 3p": 1, "the rest": 2}, "shares_within_0.3_eV_of_the_conduction_band_bottom_percent": {"H 1s": 6, "O 2p": 4, "the rest": 90}, "shares_of_the_highest_filled_state_percent": {"O 2p": 98, "P 3p": 1, "the rest": 1}, "shares_of_the_lowest_empty_state_percent": {"H 1s": 5, "O 2p": 2, "the rest": 92}}, "ground_state": {"method": "r²SCAN", "program": "our DFT code", "energy_above_hull_meV_per_atom": 35, "magnetic_order": "none"}, "notes_on_the_results": {"notes": ["The highest energy at which K 3p holds most of the states is −10.42 eV, and the next band begins 0.05 eV above that.", "The rest of the states lies in shells that aren't named, such as most elements' outer s, or in no orbital, as between the atoms. At the conduction-band bottom it is so large that the named shells are a poor description. Most metals' empty p shells aren't projected on, so their neighbours' counts and shares take in part of that weight."]}, "run_times": {"this_property": ["Our DFT code, r²SCAN single point with density of states (78 atoms, 36 k-points, 252-point k-mesh for the density of states): 11 min on 16 vCPUs (Intel Xeon)."]}}